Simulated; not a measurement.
{"formula": "Pd2AsSe", "space_group": "P2_1/c", "property": "Bader charges", "method": {"name": "r²SCAN, with Bader's analysis of the density", "program": "our DFT code", "known_error": "In our tests on over 100 crystals, our DFT code's and VASP's mean charges of an element differed by 0.01 e in the median, and by about 0.3 e at most, in perchlorates, where our DFT code's match a calculation with all the electrons."}, "notes": ["Sites are numbered by element in the order of the structure's list, and are given only where an element's atoms differ by 0.05 e or more.", "A Bader charge is not an oxidation state: in a salt it's usually smaller, and in an alloy it also counts how the atoms share the space.", "Our own script averages the atoms' charges, and gives any maximum of the density on a bond between two like atoms of a non-metal or metalloid to those atoms.", "Electrons between the atoms, as in an electride, count as an atom's unless the density has a maximum there."], "values": {"mean_charges_e": {"Pd": 0.06, "As": 0.15, "Se": -0.28}, "charges_of_unlike_sites_e": {"Pd1": 0.03, "Pd2": 0.09}, "mean_basin_volumes_Å3": {"Pd": 16.8, "As": 17.2, "Se": 21.9}}, "structure": {"cell": {"a": 7.973, "b": 6.297, "c": 5.832, "beta": 96.69}, "sites": [["Pd", "4e", 0.1137, 0.2077, 0.0038], ["Pd", "4e", 0.3374, 0.7216, 0.5615], ["As", "4e", 0.1113, 0.5834, 0.8163], ["Se", "4e", 0.3651, 0.0734, 0.7743]], "relaxed_in": "r²SCAN", "starting_structure": "a calculated one from the Alexandria database"}, "ground_state": {"method": "r²SCAN", "program": "our DFT code", "energy_above_hull_meV_per_atom": 50, "magnetic_order": "none"}, "run_times": {"this_property": ["Our DFT code, r²SCAN single point with Bader charges (16 atoms, 324 k-points): 49 s on 16 vCPUs (Intel Xeon)."]}}